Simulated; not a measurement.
{"formula": "AgInGeTe4", "space_group": "I-4", "property": "dielectric response", "method": {"name": "r²SCAN perturbation theory for the field, and r²SCAN+rVV10 finite displacements for the vibrations, at 0 K", "program": "dft", "known_error": "In our tests against measurements, in r²SCAN, electronic permittivities over 5, in transition metals' compounds, were typically 16% too high (12 crystals), and static ones under 20 in those compounds were 13% off (10, mostly measured at room temperature)."}, "notes": ["In our tests on crystals that have gaps under 1.5 eV and no Pb or Bi, the electronic permittivity was up to 40% off.", "The indices and the reflectance, at normal incidence, hold well below the gap and above the vibrations, and the polarisability is by Clausius and Mossotti's relation. A single permittivity is a mean over directions, and the single index and the reflectance follow from the mean electronic permittivity. The principal indices are listed lowest first, and the birefringence is their spread.", "Tensors have x along a and y in the plane of a and b, and a Born tensor is that of the atom at its site's listed position, with a row for each direction of the field.", "The listed frequencies are harmonic, at Γ and transverse, with each degenerate set given once. Stability away from Γ wasn't calculated.", "The static permittivity is for a cell that keeps its shape, so it leaves out any part from a piezoelectric strain.", "The values leave out spin–orbit coupling.", "The remaining notes are on the crystal's structure and ground state.", "r²SCAN+rVV10 puts Cu's and Ag's filled d levels too high, so such a compound's gap is typically 0.6 to 1.1 eV too narrow, and can close.", "With spin–orbit coupling a gap in r²SCAN+rVV10 is usually too narrow, so it needn't be nearer the real one than the gap without."], "caution": "Some of these results are doubtful; see the notes after them.", "structure": {"cell": {"a": 6.145, "c": 11.901}, "sites": [["Ag", "2a", 0, 0, 0], ["In", "2c", 0, 0.5, 0.25], ["Ge", "2b", 0, 0, 0.5], ["Te", "8g", 0.2054, 0.2677, 0.6329]], "relaxed_in": "r²SCAN+rVV10", "starting_structure": "a guess, made by putting other elements into another crystal's structure, and relaxing or resizing it with learned potentials"}, "values": {"static_permittivity": 13.7, "electronic_permittivity": 11.2, "ionic_permittivity": 2.49, "refractive_index": 3.34, "principal_refractive_indices": [3.336, 3.336, 3.349], "birefringence": 0.013, "reflectance_below_the_gap": 0.291, "electronic_polarisability_Å3_per_formula_unit": 41.4, "static_permittivity_tensor": [[13.3, 0, 0], [0, 13.3, 0], [0, 0, 14.3]], "electronic_permittivity_tensor": [[11.1, 0, 0], [0, 11.1, 0], [0, 0, 11.2]], "born_charges_e": [{"site": "Ag", "mean": 1.01, "tensor": [[1.04, -0.05, 0], [0.05, 1.04, 0], [0, 0, 0.94]]}, {"site": "In", "mean": 2.86, "tensor": [[2.85, -0.46, 0], [0.46, 2.85, 0], [0, 0, 2.87]]}, {"site": "Ge", "mean": 2.38, "tensor": [[2.21, 0.64, 0], [-0.64, 2.21, 0], [0, 0, 2.73]]}, {"site": "Te", "mean": -1.56, "tensor": [[-2.02, -0.13, -0.39], [-0.06, -1.04, 0.4], [-0.32, 0.56, -1.64]]}], "infrared_active_frequencies_cm-1": [42, 60, 70, 82, 117, 126, 151, 170, 216, 229], "permittivity_that_each_adds": [0.2, 0.18, 0.02, 0.18, 0.39, 0.2, 0.34, 0.54, 0.3, 0.15], "other_optical_frequencies_cm-1": [99, 125, 138], "highest_polar_longitudinal_frequency_cm-1": 234}, "ground_state": {"method": "r²SCAN+rVV10", "program": "dft", "energy_above_hull_meV_per_atom": 0, "magnetic_order": "none"}, "notes_on_the_results": {"notes": ["The least direct gap is only 1.06 eV in r²SCAN+rVV10, whose gaps are usually too narrow, so the electronic permittivity and the figures that grow with it may be too large. In our tests r²SCAN's ε∞ was 7% above measurement in GaAs, but 29% in Cu₂O, whose band edge has d states.", "Of the 2.49 that the ions add to the mean permittivity, 0.54 comes from the vibration at 170 cm⁻¹ (kinetic energy 56% In and 44% Te), 0.39 from that at 117 cm⁻¹ (49% Ag and 48% Te) and 0.34 from that at 151 cm⁻¹ (61% Te and 39% In). The lowest vibration that adds 0.1 or more is at 42 cm⁻¹ (51% Te, 33% Ag and 15% In), and adds 0.20. The polar vibrations' mean frequency, weighted by what each adds and taken over inverse squares, is 94 cm⁻¹.", "The lowest optical vibration's kinetic energy is 51% Te, 33% Ag and 15% In, and the highest one's 74% Ge and 25% Te."]}, "run_times": {"this_property": ["r²SCAN+rVV10 finite-difference Γ-point phonons with their ground state (7 atoms, 5×5×5 k-mesh): 58 s on 16 vCPUs (AMD EPYC).", "r²SCAN DFPT permittivity and Born charges with their ground state (7 atoms, 5×5×5 k-mesh, 7×7×7 k-mesh for the density and further k-points of its own for the field's response): 69 s on 16 vCPUs (AMD EPYC).", "Together these used 34 vCPU-minutes."]}}